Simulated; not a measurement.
{"formula": "Nb6V3Ni3C2", "space_group": "Imm2", "property": "Bader charges", "method": {"name": "r²SCAN, with Bader's analysis of the density", "program": "our DFT code", "known_error": "In our tests on over 100 crystals, our DFT code's and VASP's mean charges of an element differed by 0.01 e in the median, and by about 0.3 e at most, in perchlorates, where our DFT code's match a calculation with all the electrons."}, "notes": ["Sites are numbered by element in the order of the structure's list, and are given only where an element's atoms differ by 0.05 e or more.", "A Bader charge is not an oxidation state: in a salt it's usually smaller, and in an alloy it also counts how the atoms share the space.", "Our own script averages the atoms' charges, and gives any maximum of the density on a bond between two like atoms of a non-metal or metalloid to those atoms.", "Electrons between the atoms, as in an electride, count as an atom's unless the density has a maximum there."], "structure": {"cell": {"a": 8.131, "b": 8.15, "c": 11.531}, "sites": [["Nb", "2a", 0, 0, 0], ["Nb", "2a", 0, 0, 0.379], ["Nb", "2b", 0, 0.5, 0.1314], ["Nb", "2b", 0, 0.5, 0.7489], ["Nb", "8e", 0.1907, 0.1901, 0.1846], ["Nb", "8e", 0.1904, 0.3109, 0.9346], ["V", "4c", 0.2404, 0, 0.8126], ["V", "4d", 0, 0.2516, 0.5661], ["V", "4d", 0, 0.3381, 0.3549], ["Ni", "4c", 0.1569, 0, 0.6075], ["Ni", "4c", 0.3469, 0, 0.0138], ["Ni", "4d", 0, 0.1533, 0.7609], ["C", "4c", 0.2486, 0, 0.309], ["C", "4d", 0, 0.2494, 0.0607]], "relaxed_in": "r²SCAN", "starting_structure": "a calculated one from the Materials Project"}, "values": {"mean_charges_e": {"Nb": 0.98, "V": 0.38, "Ni": -1.04, "C": -1.95}, "charges_of_unlike_sites_e": {"Nb1": 0.98, "Nb2": 0.9, "Nb3": 1.04, "Nb4": 0.97, "Nb5": 0.97, "Nb6": 1.01, "V1": 0.46, "V2": 0.58, "V3": 0.09, "Ni1": -1.0, "Ni2": -1.16, "Ni3": -0.96}, "mean_basin_volumes_Å3": {"Nb": 14.7, "V": 12.2, "Ni": 14.8, "C": 11.1}}, "ground_state": {"method": "r²SCAN", "program": "our DFT code", "energy_above_hull_meV_per_atom": 0, "magnetic_order": "none"}, "run_times": {"this_property": ["Our DFT code, r²SCAN single point with Bader charges (28 atoms, 6×6×6 k-mesh): 1.7 min on 16 vCPUs (Intel Xeon)."]}}